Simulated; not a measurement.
{"formula": "Ba2MnSe2F2", "space_group": "P-4m2", "property": "dielectric response", "method": {"name": "r²SCAN finite displacements for the vibrations and the Born charges, by forces and Berry phases, and HSE06 perturbation theory for the electronic permittivity, at 0 K, in its magnetic order", "program": "dft", "known_error": "In our tests of this method on magnetic insulators in which HSE06 gave a value, most of them with a U, the electronic permittivity was typically 5% from the measured one (12 crystals, whose mean errors reached 10%), and the static one typically 7% (15, many measured at room temperature, whose mean errors reached 21%)."}, "notes": ["Perturbation theory here doesn't take r²SCAN with spin, so the electronic permittivity is HSE06's, on the same structure.", "The indices and the reflectance, at normal incidence, hold well below the gap and above the vibrations, and the polarisability is by Clausius and Mossotti's relation. A single permittivity is a mean over directions, and the single index and the reflectance follow from the mean electronic permittivity. The principal indices are listed lowest first, and the birefringence is their spread.", "Tensors have x along a and y in the plane of a and b, and a Born tensor is that of the atom at its site's listed position, with a row for each direction of the field. An element's sites are numbered in the structure's order.", "The listed frequencies are harmonic, at Γ and transverse, with each degenerate set given once. Stability away from Γ wasn't calculated.", "The static permittivity is for a cell that keeps its shape, so it leaves out any part from a piezoelectric strain.", "The remaining notes are on the crystal's structure and ground state.", "r²SCAN can choose the wrong magnetic order, or give one to a crystal that really has none."], "caution": "The crystal's structure or ground state is in some doubt; see the notes after the results.", "values": {"static_permittivity": 10.5, "electronic_permittivity": 4.24, "ionic_permittivity": 6.25, "refractive_index": 2.06, "principal_refractive_indices": [1.934, 2.118, 2.118], "birefringence": 0.184, "reflectance_below_the_gap": 0.12, "electronic_polarisability_Å3_per_formula_unit": 20.9, "static_permittivity_tensor": [[10.4, 0, 0], [0, 10.4, 0], [0, 0, 10.7]], "electronic_permittivity_tensor": [[4.49, 0, 0], [0, 4.49, 0], [0, 0, 3.74]], "born_charges_e": [{"site": "Ba", "mean": 2.84, "tensor": [[2.69, 0, 0], [0, 2.64, 0], [0, 0, 3.19]]}, {"site": "Mn", "mean": 1.78, "tensor": [[2.16, 0, 0], [0, 2.16, 0], [0, 0, 1.03]]}, {"site": "Se", "mean": -2.08, "tensor": [[-1.49, 0, 0], [0, -3.22, 0], [0, 0, -1.53]]}, {"site": "F1", "mean": -1.65, "tensor": [[-1.39, 0, 0], [0, -1.39, 0], [0, 0, -2.17]]}, {"site": "F2", "mean": -1.65, "tensor": [[-1.38, 0, 0], [0, -1.38, 0], [0, 0, -2.18]]}], "infrared_active_frequencies_cm-1": [76, 78, 90, 104, 184, 202, 205, 209, 261, 288], "permittivity_that_each_adds": [0.48, 0.53, 1.34, 0.35, 1.42, 0.51, 1.16, 0.0, 0.0, 0.47], "other_optical_frequencies_cm-1": [117, 160], "highest_polar_longitudinal_frequency_cm-1": 355}, "structure": {"cell": {"a": 4.242, "c": 9.375}, "sites": [["Ba", "2g", 0, 0.5, 0.3337], ["Mn", "1a", 0, 0, 0], ["Se", "2g", 0, 0.5, 0.8447], ["F", "1c", 0.5, 0.5, 0.5], ["F", "1d", 0, 0, 0.5]], "relaxed_in": "r²SCAN", "starting_structure": "a calculated one from the Open Quantum Materials Database"}, "ground_state": {"method": "r²SCAN", "program": "dft", "energy_above_hull_meV_per_atom": 7, "magnetic_order": "antiferromagnetic"}, "notes_on_the_results": {"notes": ["Of the 6.25 that the ions add to the mean permittivity, 1.42 comes from the vibration at 184 cm⁻¹ (kinetic energy 52% Mn and 47% Se), 1.34 from that at 90 cm⁻¹ (52% Se and 41% Ba) and 1.16 from that at 205 cm⁻¹ (88% F and 12% Ba). The lowest vibration that adds 0.1 or more is at 76 cm⁻¹ (65% Ba and 32% Se), and adds 0.48. The polar vibrations' mean frequency, weighted by what each adds and taken over inverse squares, is 117 cm⁻¹.", "The lowest optical vibration's kinetic energy is 65% Ba and 32% Se, and the highest one's 79% F.", "For comparison, the crystal was relaxed again and calculated wholly in PBEsol, with a U of 3.9 eV on Mn. Its volume there is 1.9% smaller. Its gap on the k-mesh is then 2.39 eV. That gives a mean electronic permittivity of 4.73 and a static one of 11.2, with the lowest vibration at 72 cm⁻¹. That relaxation, and any run in PBEsol with phonons or Berry phases, count in this record's times, but not in its values.", "The remaining notes are on the crystal's structure and ground state.", "Without a U, the gap in r²SCAN of a compound with moments on an open d shell can be several times too narrow."]}, "run_times": {"this_property": ["r²SCAN finite-difference Γ-point phonons with their ground state (14 atoms, 75 k-points, spin-polarised): 3.1 min on 16 vCPUs (Intel Xeon).", "r²SCAN single point with Berry-phase polarisation (14 atoms, 5×5×5 k-mesh, spin-polarised): 46 s on 4 vCPUs (Intel Xeon).", "r²SCAN single point with Berry-phase polarisation, 12 runs (14 atoms, 5×5×5 k-mesh, spin-polarised): 18 to 66 s each on 16 vCPUs, summing to 7.3 min.", "HSE06 single point (14 atoms, 3×3×3 k-mesh, spin-polarised): 36 s on 16 vCPUs (AMD EPYC).", "HSE06 DFPT permittivity and Born charges with their ground state (14 atoms, 3×3×3 k-mesh, further k-points of its own for the field's response, spin-polarised): 5.4 min on 32 vCPUs (Intel Xeon).", "PBEsol+U single point, 2 runs (14 atoms, spin-polarised): 18 s (32 k-points) and 27 s (147 k-points) on 4 vCPUs (Intel Xeon).", "PBEsol+U relaxation (14 atoms, 32 k-points, spin-polarised, 5 steps): 31 s on 4 vCPUs (Intel Xeon).", "PBEsol+U single point with band energies (14 atoms, 147 k-points, bands at 39 k-points, spin-polarised): 20 s on 16 vCPUs (Intel Xeon).", "PBEsol+U single point with band energies (14 atoms, 147 k-points, bands at 17 k-points, spin-polarised): 42 s on 4 vCPUs (Intel Xeon).", "PBEsol+U DFPT Γ-point phonons, permittivity and Born charges with their ground state (14 atoms, 75 k-points, further k-points of its own for the field's response, spin-polarised): 91 s on 16 vCPUs (Intel Xeon).", "Together these used 6.5 vCPU-hours."]}}